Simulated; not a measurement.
{"formula": "SrZrO3", "space_group": "Pnma", "property": "the gap and the moments in a hybrid functional", "method": {"name": "a hybrid functional, starting from the crystal as relaxed in r²SCAN", "program": "dft", "settings": {"hybrid": "r2SCANh"}, "run_in": "r²SCANh", "as_run": ["The DFT code calculated the crystal as relaxed in r²SCAN, with no atom moved, in r²SCANh, which has 10% exact exchange at every range, with the rest of exchange and correlation from r²SCAN."], "in_general": "Bands and any moments are made self-consistent in the hybrid from the ground state's magnetic order, with atoms held and without spin–orbit coupling. The less a crystal screens, the more exact exchange it needs. In our tests against 125 nonmagnetic solids' measured gaps, HSE06 was mostly nearer where PBE0 gave under 5 eV, which averaged 0.5 too wide. PBE0 was nearer above. Beyond 6.5 eV both fell short. The DFT code gives the levels and the moments, and our own scripts find the band edges among them."}, "notes": ["The DFT code calculated the crystal as relaxed in r²SCAN, with no atom moved, in r²SCANh, which has 10% exact exchange at every range, with the rest of exchange and correlation from r²SCAN."], "values": {"band_gap_by_r²SCANh_in_eV": 5.15}, "structure": {"cell": {"a": 5.839, "b": 8.209, "c": 5.794}, "sites": [["Sr", "4c", 0.0303, 0.25, 0.4933], ["Zr", "4a", 0, 0, 0], ["O", "4c", 0.4814, 0.25, 0.5744], ["O", "8d", 0.2147, 0.5393, 0.7145]], "relaxed_in": "r²SCAN", "starting_structure": "a measured one from the Crystallography Open Database"}, "notes_on_the_results": {"notes": ["Band gap (r²SCANh): 5.15 eV, indirect, from the zone-boundary point k = (0.5, 0, 0.5) to Γ. The least direct gap is 5.17 eV, at Γ. r²SCAN's own gap is 4.29 eV, from a point near k = (0, 0.08, 0.12) to Γ, and its least direct gap is 4.31 eV. Here k is in the reciprocal axes of the conventional cell."]}, "run_times": {"this_calculation": ["r²SCANh single point with band energies (20 atoms, 24 k-points, bands at 7 k-points): 32 s on 16 vCPUs (Intel Xeon)."]}}